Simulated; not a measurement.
{"formula": "LaAg4In2", "space_group": "I4/mmm", "property": "relaxed structure and formation energy", "method": {"name": "r²SCAN", "program": "dft", "known_error": "On alloys and other crystals with few anions or none in our tests, it missed measured formation enthalpies by 0.05 eV per atom and volumes by 1.5% on average. Its competing phases and elements may have used any of our builds. Put on one zero, their energies agreed within 0.13 meV per atom in nine of ten, but about one magnetic run in fifty ended in another state."}, "notes": ["A learned potential took the relaxation's first steps, and DFT finished it. No distortion of lower symmetry was looked for, except any that an order of spins or orbitals brings, so the crystal may be unstable against one.", "The hull is built from a list of measured and predicted phases of these elements, in the same method. Most of those were relaxed by a learned potential and then loosely by DFT, which in a few left the potential's cell as it was.", "In our tests the cohesive energies of 22 transition metals missed by 0.4 eV per atom on average, and a compound carries its elements' errors in proportion.", "The states at the Fermi level are averaged over about 0.1 eV.", "The formation energy is relative to double hcp La, fcc Ag and tetragonal In.", "Our list of phases has no other structure of this formula, so none was compared."], "values": {"formation_energy_eV_per_atom": -0.261, "energy_above_hull_meV_per_atom": 35, "cohesive_energy_eV_per_atom": 3.15, "band_gap_eV": 0.0, "states_at_fermi_level_per_eV_per_atom": 0.36, "unenhanced_sommerfeld_coefficient_mJ_per_K2_per_mol_of_atoms": 0.86, "density_g_per_cm3": 8.88, "volume_Å3_per_atom": 21.36, "magnetic_order": "none", "dimensions_of_bonding": 3, "is_polar": false, "nearest_neighbours_Å": {"Ag–Ag": 2.77, "In–In": 2.87, "La–Ag": 3.15}, "neighbours": {"La": "12 Ag (4 at 3.15 and 8 at 3.47 Å)", "Ag": "4 Ag (2 at 2.77 and 2 at 3.10 Å), 4 In at 2.99 Å and 3 La (1 at 3.15 and 2 at 3.47 Å)", "In": "2 In at 2.87 Å and 8 Ag at 2.99 Å"}, "shortest_distances_of_other_pairs_Å": {"La–In": 3.88}, "lowest_mixture_of_other_formulas": [{"formula": "La3Ag4In7", "space_group": "C2/m", "share_of_atoms": 0.5, "formation_energy_eV_per_atom": -0.469, "structure_is_from": "Alexandria"}, {"formula": "Ag", "share_of_atoms": 0.286}, {"formula": "LaAg4In", "space_group": "F-43m", "share_of_atoms": 0.214, "formation_energy_eV_per_atom": -0.29, "structure_is_from": "Alexandria"}], "energy_above_that_mixture_meV_per_atom": 35}, "structure": {"cell": {"a": 7.22, "c": 5.737}, "sites": [["La", "2a", 0, 0, 0], ["Ag", "8h", 0.3081, 0.3081, 0], ["In", "4d", 0, 0.5, 0.25]], "relaxed_in": "r²SCAN", "before_relaxation": {"source": "a calculated one from the Alexandria database", "space_group": "I4/mmm", "cell": {"a": 7.285, "c": 5.792}, "sites": [["La", "2a", 0, 0, 0], ["Ag", "8h", 0.3075, 0.3075, 0], ["In", "4d", 0, 0.5, 0.25]]}}, "notes_on_the_results": {"notes": ["No lower state came from starting with parallel or opposed spins."]}, "run_times": {"relaxation_and_ground_state": ["The learned potential PET-MAD, first guess at the structure, which DFT may not use (7 atoms): 9 s on 4 vCPUs (Intel Xeon).", "r²SCAN single point, 8 runs: from 7 s (7 atoms, 6×6×6 k-mesh, light settings) to 30 s (14 atoms, 108 k-points, spin-polarised, light settings) on 4 vCPUs (AMD EPYC), summing to 1.9 min.", "r²SCAN single point (14 atoms, 108 k-points, spin-polarised, light settings): 14 s on 16 vCPUs (AMD EPYC).", "r²SCAN relaxation (7 atoms, 256 k-points, 4 steps): 17 s on 4 vCPUs (AMD EPYC).", "r²SCAN single point with band energies (7 atoms, 7×7×7 k-mesh, bands at 149 k-points): 22 s on 4 vCPUs (AMD EPYC).", "Together these used 15 vCPU-minutes."]}}